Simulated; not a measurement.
{"formula": "Ag2MgGeSe4", "space_group": "I-4", "property": "refractive index and optical absorption", "method": {"name": "r²SCAN+rVV10 by independent particles, moved to HSE06's gap, without excitons, local fields, phonons or spin–orbit coupling", "program": "dft", "known_error": "In our tests on 54 crystals with direct gaps over 1.2 eV, it missed the refractive index measured below the gap by 3% on average, while Abbe numbers were about a quarter too high, and absorption near the edge was often only half the measured."}, "notes": ["The onsets share the error of HSE06's gap. In our tests on 80 compounds of Cu or Ag, HSE06 missed the measured gap by 0.35 eV on average, and was usually too narrow.", "The remaining notes are on the crystal's structure and ground state.", "r²SCAN+rVV10 puts Cu's and Ag's filled d levels too high, so such a compound's gap is typically 0.6 to 1.1 eV too narrow, and can close."], "caution": "Some of these results are doubtful; see the notes after them.", "structure": {"cell": {"a": 6.003, "c": 11.291}, "sites": [["Ag", "2a", 0, 0, 0], ["Ag", "2c", 0, 0.5, 0.25], ["Mg", "2b", 0, 0, 0.5], ["Ge", "2d", 0, 0.5, 0.75], ["Se", "8g", 0.2251, 0.2666, 0.63]], "relaxed_in": "r²SCAN+rVV10", "starting_structure": "a calculated one from the Alexandria database"}, "values": {"refractive_index_at_long_wavelengths": 2.61, "electronic_permittivity": 6.79, "refractive_index_at_589_nm": 2.98, "refractive_index_at_589_nm_by_polarisation": {"across c": 3.01, "along c": 2.91}, "birefringence_at_long_wavelengths": 0.031, "birefringence_at_589_nm": 0.096, "abbe_number": null, "onset_of_direct_absorption_at_1_per_μm_eV": 1.72, "onset_above_band_gap_eV": 0.14, "onset_of_direct_absorption_at_10_per_μm_eV": 2.5, "direct_absorption_at_589_nm_per_μm": 4.7, "efficiency_of_an_ideal_solar_cell_0.5_μm_thick_by_direct_absorption_percent": 27.1}, "ground_state": {"method": "r²SCAN+rVV10", "program": "dft", "energy_above_hull_meV_per_atom": 29, "magnetic_order": "none"}, "notes_on_the_results": {"notes": ["Every transition is moved up by 0.59 eV, which makes the least direct gap 1.58 eV, as in HSE06. That is also its band gap.", "The transition across r²SCAN+rVV10's least direct gap, at Γ, is allowed: its Kane energy 2|p|²/m is 2.1 eV, as a mean over polarisations (0.00 across c and 6.4 along c).", "Some polarisation reaches 1 per μm at 1.60 eV, and at 1.80 eV all of them do, a spread of 0.20 eV. By axis, it is first reached at 1.80 eV across c and 1.60 eV along c.", "Up to 9 eV, the mean ε₂, smoothed, has peaks of 6.6 at 2.8 eV, 7.7 at 5.2 eV and 9.0 at 7.2 eV.", "Light of 589 nm lies above the direct gap, so the index there is the real part of a complex one, which we haven't tested and which can change fast with the wavelength. The mean index rises by 0.3205 from 656 to 486 nm, for an Abbe number of 6.2, which doesn't count, since the crystal absorbs at or near those wavelengths.", "Sunlight (AM1.5G) offers 26.2 mA/cm² above the band gap of 1.58 eV, of which a film 500 nm thick on a mirror, with no reflection at its front, absorbs 23.0. With only the radiative loss of a perfect absorber with that gap, a film's efficiency would be 27.1%."]}, "run_times": {"this_property": ["HSE06 single point with band energies (8 atoms, 75 k-points, bands at 2 k-points): 2.8 min on 16 vCPUs (AMD EPYC).", "r²SCAN+rVV10 single point with independent-particle optics, 2 runs (8 atoms, 144 k-points): 31 s (1 k-point for the optics, 13 empty bands) and 6.3 min (38 empty bands) on 4 vCPUs (AMD EPYC).", "Together these used 72 vCPU-minutes."]}}